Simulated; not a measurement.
{"formula": "MnCrSbF6", "space_group": "C2/c", "property": "orbital make-up of the electronic states", "method": {"name": "r²SCAN+U (U = 1.7 eV on Mn and 1 eV on Cr), with Löwdin's projections of the states", "program": "our DFT code", "known_error": "In our tests on eleven compounds of Cr to Ni, VASP's U, which acts on other orbitals than our DFT code's, gave the d states 1 to 9 points more of the valence edge, in one made the lowest empty state another band's, and moved the d states' centre up by up to 0.4 eV and the anion's p down by up to 0.6 in the five where those were compared, while another choice of orbitals often changes a share by 10 to 60% of itself."}, "notes": ["Our DFT code projects the states on free atoms' orbitals, made orthogonal by Löwdin's method, and our own script averages over energy, so counts and shares are approximate.", "A shell's centre is the mean energy of the middle 80% of its filled states, over all its element's atoms, and its marks are the means around their 10% and 90% points. Its count includes its share of the bonds, so a formally empty shell has one too.", "What a shell has below the lowest energy that is counted, as in the 2s bands of N, O and F, is left out, so its count can be short.", "Energies are from the valence-band top, and states are counted down to −12 eV, or −17 for Sb 5s. A shell may have gaps between its marks, so its centre is a mean and needn't be a level. Weight in a distant band can pull a mark far out, and the centre too.", "The U lowers the filled states of the shell that it acts on and raises the empty ones, so these figures depend on its size.", "The shares of the highest filled and the lowest empty state are means over any states that are degenerate with them. Those within 0.3 eV can differ, since a flatter band nearby can outweigh that state.", "The rest of the states lies in shells that aren't named, such as most elements' outer s, or in no orbital, as between the atoms. Most metals' empty p shells aren't projected on, so their neighbours' counts and shares take in part of that weight.", "These states are calculated without spin–orbit coupling, which would split Sb 5p.", "The remaining notes are on the crystal's structure and ground state.", "In our tests on five chlorides and bromides, the gap in r²SCAN with a U was up to 1.5 eV too narrow. We have tested no fluoride, whose gap may be several eV too narrow.", "r²SCAN+U can choose the wrong magnetic order, or give one to a crystal that really has none.", "With a U, an order of the d orbitals can distort a crystal far more than it really does."], "caution": "The crystal's structure or ground state is in some doubt; see the notes after the results.", "values": {"filled_shells": {"Mn 3d": {"electrons_per_atom": 5.1, "centre_eV": -3.39, "lower_mark_eV": -6.5, "upper_mark_eV": -1.7}, "Cr 3d": {"electrons_per_atom": 4.3, "centre_eV": -1.49, "lower_mark_eV": -6.2, "upper_mark_eV": -0.1}, "Sb 5s": {"electrons_per_atom": 1.9, "centre_eV": -7.87, "lower_mark_eV": -10.5, "upper_mark_eV": -3.5}, "Sb 5p": {"electrons_per_atom": 1.6, "centre_eV": -3.1, "lower_mark_eV": -7.8, "upper_mark_eV": -0.3}, "F 2p": {"electrons_per_atom": 5.7, "centre_eV": -5.9, "lower_mark_eV": -7.5, "upper_mark_eV": -4.2}}, "shares_within_0.3_eV_of_the_valence_band_top_percent": {"Cr 3d": 73, "F 2p": 11, "Sb 5p": 8, "the rest": 7}, "shares_within_0.3_eV_of_the_conduction_band_bottom_percent": {"Sb 5p": 86, "F 2p": 7, "Cr 3d": 3, "Mn 3d": 1, "the rest": 3}, "shares_of_the_highest_filled_state_percent": {"Cr 3d": 68, "Sb 5p": 13, "F 2p": 12, "the rest": 6}, "shares_of_the_lowest_empty_state_percent": {"Sb 5p": 82, "F 2p": 6, "Cr 3d": 4, "Mn 3d": 1, "the rest": 8}}, "structure": {"cell": {"a": 6.054, "b": 9.086, "c": 10.884, "beta": 101.6}, "sites": [["Mn", "4e", 0, 0.3408, 0.25], ["Cr", "4e", 0, 0.6807, 0.25], ["Sb", "4a", 0, 0, 0], ["F", "8f", 0.0865, 0.4794, 0.6512], ["F", "8f", 0.1024, 0.1837, 0.1323], ["F", "8f", 0.1389, 0.1649, 0.654]], "relaxed_in": "r²SCAN+U (U = 1.7 eV on Mn and 1 eV on Cr)", "starting_structure": "a calculated one from the Alexandria database"}, "ground_state": {"method": "r²SCAN+U", "program": "our DFT code", "energy_above_hull_meV_per_atom": 306, "magnetic_order": "antiferromagnetic"}, "notes_on_the_results": {"notes": ["The remaining notes are on the crystal's structure and ground state.", "The crystal's relaxation began in space group P-31c with 18 atoms in the primitive cell, and didn't keep that symmetry.", "Started from a learned potential's guess instead, DFT relaxes the crystal into another form, with space group C2/c and 16.65 Å³ per atom, which is 9 meV per atom lower.", "Another structure of this formula, one from Alexandria in space group C2/c too but with its atoms arranged differently, lies 9 meV per atom below the crystal.", "The electrons with a U may settle in several states, and this is the lowest that a search found in this cell."]}, "run_times": {"this_property": ["Our DFT code, r²SCAN+U single point with density of states (36 atoms, 45 k-points, 396-point k-mesh for the density of states, spin-polarised): 6.3 min on 16 vCPUs (AMD EPYC)."]}}